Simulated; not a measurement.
{"formula": "MgB2C2", "space_group": "Cmce", "property": "point defect", "of": {"defect": "C vacancy", "site": ["C", "8f", 0, 0.0795, 0.7696]}, "method": {"name": "HSE06 supercell at one k-point, with the atoms held where r²SCAN left them after a search in PBEsol, and corrected for its size", "program": "VASP 6.6.1, with our DFT code for the band gap and the permittivities, our DFT code for the step to the valence-band top, and pydefect 0.10.1 for the correction", "known_error": "Seven anion vacancies' levels were 0.5 eV from measured ones on average. Any check of this hybrid's levels against measurement, here or in the notes, used r²SCAN's step from the supercell's highest filled level to the valence-band top. None was repeated with the hybrid's own step, which is used here. That step is calculated in our DFT code, and is taken to be the same in VASP."}, "notes": ["The remaining notes are on the crystal's structure and ground state.", "The gap in r²SCAN is typically 20 to 30% too narrow, by our tests."], "caution": "Some of these results are doubtful; see the notes after them.", "structure": {"cell": {"a": 10.881, "b": 9.429, "c": 7.413}, "sites": [["Mg", "8d", 0.1523, 0, 0], ["Mg", "8f", 0, 0.221, 0.4893], ["B", "8e", 0.25, 0.0941, 0.25], ["B", "8f", 0, 0.0883, 0.2242], ["B", "16g", 0.1278, 0.1592, 0.7448], ["C", "8e", 0.25, 0.4267, 0.25], ["C", "8f", 0, 0.0795, 0.7696], ["C", "16g", 0.1245, 0.1746, 0.2238]], "relaxed_in": "r²SCAN", "starting_structure": "a calculated one from the Materials Project"}, "values": {"host_band_gap_eV": 1.89, "stable_charges": [2, 1, 0], "further_charges_may_be_stable": true, "transition_levels": [{"charges": "+2/+1", "above_valence_band_eV": 0.85, "below_conduction_band_eV": 1.04}, {"charges": "+1/0", "above_valence_band_eV": 1.16, "below_conduction_band_eV": 0.73}]}, "ground_state": {"method": "r²SCAN", "program": "our DFT code", "energy_above_hull_meV_per_atom": 0, "magnetic_order": "none"}, "notes_on_the_results": {"notes": ["Charges from +4 to 0 were calculated, in a supercell of 120 atoms whose images lie 10.3 Å apart. There, at one mean-value k-point, away from Γ, VASP relaxed 13 defect structures with PBEsol, and then, with r²SCAN, the best at each charge that the defect held. A relaxation stops, often at its first step in the second functional, once it is predicted to gain under 4 meV more in the first or 8 meV in the second, and that gain is counted. One that runs out of steps may have up to 50 meV left. The size correction (after Kumagai and Oba) uses a static permittivity of 9.4 to 14.5 by axis. Of three sites it is on the one that is lowest at a charge of +4, by 0.02 and 0.21 eV in PBEsol. Its other charges were started only there, and on another site its levels may differ.", "VASP then ran HSE06 on four of the defect's structures and on the perfect cell, with the atoms held. Those are the states that were stable in r²SCAN or might become so, and the hybrid hasn't tested any other charge. The valence-band top is the perfect cell's highest level, moved by HSE06's own step from its k-point to the true top, and the gap of 1.9 eV is HSE06's by our DFT code. The step from the perfect cell's highest filled level to the valence-band top is 0.09 eV, by two HSE06 runs in our DFT code on r²SCAN's structures: the perfect supercell at its one k-point, and the crystal's own cell on a k-mesh. Having only one k-point shifts that level, usually downwards through the exact exchange, and counting the step from it cancels that error.", "As the Fermi level rises through the gap, the defect's charge goes from +2 to +1, then 0. (+2/+1) lies 0.85 eV above the valence-band top and 1.04 eV below the conduction-band bottom. (+1/0) lies 1.16 eV above the valence-band top and 0.73 eV below the conduction-band bottom. No negative state was found to be stable in the gap.", "Counting from the valence-band top, the study from r²SCAN's energies, in the same gap, has (+2/+1) at 0.92 eV; (+1/0) at 1.29 eV.", "At a charge of +2, its 3 nearest B (at first 1.59 Å away) move about 0.2 Å outwards. At a charge of +1, with one unpaired electron and 39% of the atoms' spin on three B and one Mg, its 3 nearest B (at first 1.59 Å away) move about 0.15 Å outwards. At a charge of 0, its 3 nearest B (at first 1.59 Å away) move about 0.05 Å outwards.", "No run was made at a negative charge, since the search stops where PBEsol shows no level of the defect's own for more electrons, so such a state isn't ruled out."]}, "run_times": {"this_property": ["Our DFT code, r²SCAN single point (40 atoms, 32 k-points): 12 s on 4 vCPUs (AMD EPYC).", "Our DFT code, HSE06 single point with band energies (40 atoms, 48 k-points, bands at 3 k-points): 4.1 min on 16 vCPUs (AMD EPYC).", "Our DFT code, r²SCAN single point with band energies (40 atoms, 48 k-points, bands at 4 k-points): 7 s on 16 vCPUs (AMD EPYC).", "Our DFT code, r²SCAN DFPT Γ-point phonons, permittivity and Born charges with their ground state (40 atoms, 72 k-points, further k-points of its own for the field's response): 3.1 min on 16 vCPUs (AMD EPYC).", "pydefect, finite-size charge corrections, 16 runs: 2 to 3 s each on 4 vCPUs, summing to 37 s.", "Our DFT code, HSE06 single point of the perfect supercell for the step to the valence-band top (120 atoms, 1 k-point): 35 s on 16 vCPUs (Intel Xeon).", "Our DFT code, HSE06 single point with band edges for the step to the valence-band top (40 atoms, 64 k-points): 70 s on 16 vCPUs (Intel Xeon).", "Its runs, timed or not, include those on the perfect crystal, and the semilocal search for the defect's structures."]}}